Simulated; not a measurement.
{"series": "recombinative desorption, as the face changes (reaction: Cl* + H* → HCl(g); crystal: InP; cover of the other sites: none)", "what_changes": "the face", "about": "These values are gathered from the members' own records, and the series may have further members that aren't given here. A pair of members is compared in the methods that have both. The methods disagree on it if two put it in opposite orders, each by more than any stated margin, and it's otherwise too close to tell if one is within that margin. Signs are counted likewise. A percentage is null where the mean size is within the margin. Agreement between methods doesn't show that they're right.", "quantities": [{"quantity": "the barrier from the lowest earlier minimum on the surface to the saddle, in eV", "methods_and_checks": ["Plane-wave PAW DFT on slabs in the DFT code, with no zero-point terms. A learned potential proposed the structures, r²SCAN+rVV10 converged them, and any other method is a single point on those. This sort of step missed our check against measurements. Against 6 measured barriers to the desorption of H₂ from Si, Ge and diamond, and of HCl and HBr from Ge, with zero-point terms added and the lowest of our mechanisms for each, r²SCAN+rVV10 was off by 0.33 eV on average (15% of their mean size), and too high in 4. On the same structures the error was 0.34 eV (15%) in HSE06-D3(BJ), 0.43 eV (19%) in rev-vdW-DF2, 0.49 eV (21%) in RPBE. Of 8 differences over 0.3 eV between those cases, r²SCAN+rVV10 had the right sign in 8, and was off by 0.63 eV (39%) on average. Most of the references rest on desorption peaks with an assumed prefactor, and are uncertain by about 15%. The largest misses, on diamond, are each for one mechanism. RPBE has no dispersion term, so can put a state that dispersion binds, as it does a large adsorbed molecule, far too high. The methods' agreement is therefore also counted without it."], "members": [{"member": "(001)-2×4 with mixed dimers, at the two atoms of one dimer (In–Cl and P–H)", "note": "The path rises with no saddle."}, {"member": "(110), at two bonded surface atoms (In–Cl and P–H)", "r²SCAN+rVV10": 1.35, "HSE06-D3(BJ)": 1.42, "rev-vdW-DF2": 1.28, "RPBE": 1.25, "ωB97M-V": 1.65}, {"member": "(111)A-2×2, at two bonded surface atoms (In–Cl and P–H)", "r²SCAN+rVV10": 1.19, "HSE06-D3(BJ)": 1.26, "rev-vdW-DF2": 1.06, "RPBE": 1.16, "ωB97M-V": 1.46}], "agreement": {"margin": 0.03, "all methods but RPBE": {"on_each_member's_sign": {"agree": 2, "disagree": 0}, "on_each_pair's_order": {"agree": 1, "disagree": 0}}, "all methods": {"on_each_member's_sign": {"agree": 2, "disagree": 0}, "on_each_pair's_order": {"agree": 1, "disagree": 0}}, "HSE06-D3(BJ) against r²SCAN+rVV10": {"on_each_member's_sign": {"agree": 2, "disagree": 0}, "on_each_pair's_order": {"agree": 1, "disagree": 0}, "mean_difference": 0.07, "mean_absolute_difference_as_percent_of_the_mean_size": 5.5, "mean_absolute_difference_in_changes_between_members_as_percent_of_their_mean_size": 0.0}, "rev-vdW-DF2 against r²SCAN+rVV10": {"on_each_member's_sign": {"agree": 2, "disagree": 0}, "on_each_pair's_order": {"agree": 1, "disagree": 0}, "mean_difference": -0.1, "mean_absolute_difference_as_percent_of_the_mean_size": 7.9, "mean_absolute_difference_in_changes_between_members_as_percent_of_their_mean_size": 37.5}, "ωB97M-V against r²SCAN+rVV10": {"on_each_member's_sign": {"agree": 2, "disagree": 0}, "on_each_pair's_order": {"agree": 1, "disagree": 0}, "mean_difference": 0.285, "mean_absolute_difference_as_percent_of_the_mean_size": 22.4, "mean_absolute_difference_in_changes_between_members_as_percent_of_their_mean_size": 18.7}, "RPBE against r²SCAN+rVV10": {"on_each_member's_sign": {"agree": 2, "disagree": 0}, "on_each_pair's_order": {"agree": 1, "disagree": 0}, "mean_difference": -0.065, "mean_absolute_difference_as_percent_of_the_mean_size": 5.1, "mean_absolute_difference_in_changes_between_members_as_percent_of_their_mean_size": 43.8}}}, {"quantity": "the largest rise on the whole way from the reactants to the products, any desorption included, in eV", "methods_and_checks": ["Plane-wave PAW DFT on slabs in the DFT code, with no zero-point terms. A learned potential proposed the structures, r²SCAN+rVV10 converged them, and any other method is a single point on those. This sort of step missed our check against measurements. Against 6 measured barriers to the desorption of H₂ from Si, Ge and diamond, and of HCl and HBr from Ge, with zero-point terms added and the lowest of our mechanisms for each, r²SCAN+rVV10 was off by 0.33 eV on average (15% of their mean size), and too high in 4. On the same structures the error was 0.34 eV (15%) in HSE06-D3(BJ), 0.43 eV (19%) in rev-vdW-DF2, 0.49 eV (21%) in RPBE. Of 8 differences over 0.3 eV between those cases, r²SCAN+rVV10 had the right sign in 8, and was off by 0.63 eV (39%) on average. Most of the references rest on desorption peaks with an assumed prefactor, and are uncertain by about 15%. The largest misses, on diamond, are each for one mechanism. RPBE has no dispersion term, so can put a state that dispersion binds, as it does a large adsorbed molecule, far too high. The methods' agreement is therefore also counted without it."], "members": [{"member": "(001)-2×4 with mixed dimers, at the two atoms of one dimer (In–Cl and P–H)", "note": "No saddle was found.", "r²SCAN+rVV10": 1.59, "HSE06-D3(BJ)": 1.6, "rev-vdW-DF2": 1.39, "RPBE": 1.2, "ωB97M-V": 1.61}, {"member": "(110), at two bonded surface atoms (In–Cl and P–H)", "r²SCAN+rVV10": 1.53, "HSE06-D3(BJ)": 1.56, "rev-vdW-DF2": 1.36, "RPBE": 1.25, "ωB97M-V": 1.65}, {"member": "(111)A-2×2, at two bonded surface atoms (In–Cl and P–H)", "r²SCAN+rVV10": 1.46, "HSE06-D3(BJ)": 1.48, "rev-vdW-DF2": 1.23, "RPBE": 1.16, "ωB97M-V": 1.47}], "agreement": {"margin": 0.03, "all methods but RPBE": {"on_each_member's_sign": {"agree": 3, "disagree": 0}, "on_each_pair's_order": {"agree": 2, "disagree": 1}}, "all methods": {"on_each_member's_sign": {"agree": 3, "disagree": 0}, "on_each_pair's_order": {"agree": 2, "disagree": 1}}, "HSE06-D3(BJ) against r²SCAN+rVV10": {"on_each_member's_sign": {"agree": 3, "disagree": 0}, "on_each_pair's_order": {"agree": 3, "disagree": 0}, "mean_difference": 0.02, "mean_absolute_difference_as_percent_of_the_mean_size": 1.3, "mean_absolute_difference_in_changes_between_members_as_percent_of_their_mean_size": 15.4}, "rev-vdW-DF2 against r²SCAN+rVV10": {"on_each_member's_sign": {"agree": 3, "disagree": 0}, "on_each_pair's_order": {"agree": 2, "disagree": 0, "too_close_to_tell": 1}, "mean_difference": -0.2, "mean_absolute_difference_as_percent_of_the_mean_size": 13.1, "mean_absolute_difference_in_changes_between_members_as_percent_of_their_mean_size": 46.2}, "ωB97M-V against r²SCAN+rVV10": {"on_each_member's_sign": {"agree": 3, "disagree": 0}, "on_each_pair's_order": {"agree": 2, "disagree": 1}, "mean_difference": 0.05, "mean_absolute_difference_as_percent_of_the_mean_size": 3.3, "mean_absolute_difference_in_changes_between_members_as_percent_of_their_mean_size": 84.6}, "RPBE against r²SCAN+rVV10": {"on_each_member's_sign": {"agree": 3, "disagree": 0}, "on_each_pair's_order": {"agree": 2, "disagree": 1}, "mean_difference": -0.323, "mean_absolute_difference_as_percent_of_the_mean_size": 21.2, "mean_absolute_difference_in_changes_between_members_as_percent_of_their_mean_size": 84.6}}}, {"quantity": "the reaction energy, in eV", "methods_and_checks": ["Plane-wave PAW DFT on slabs in the DFT code, with no zero-point terms. A learned potential proposed the structures, r²SCAN+rVV10 converged them, and any other method is a single point on those. This sort of step missed our check against measurements. Against 6 measured barriers to the desorption of H₂ from Si, Ge and diamond, and of HCl and HBr from Ge, with zero-point terms added and the lowest of our mechanisms for each, r²SCAN+rVV10 was off by 0.33 eV on average (15% of their mean size), and too high in 4. On the same structures the error was 0.34 eV (15%) in HSE06-D3(BJ), 0.43 eV (19%) in rev-vdW-DF2, 0.49 eV (21%) in RPBE. Of 8 differences over 0.3 eV between those cases, r²SCAN+rVV10 had the right sign in 8, and was off by 0.63 eV (39%) on average. Most of the references rest on desorption peaks with an assumed prefactor, and are uncertain by about 15%. The largest misses, on diamond, are each for one mechanism. RPBE has no dispersion term, so can put a state that dispersion binds, as it does a large adsorbed molecule, far too high. The methods' agreement is therefore also counted without it."], "members": [{"member": "(001)-2×4 with mixed dimers, at the two atoms of one dimer (In–Cl and P–H)", "r²SCAN+rVV10": 1.59, "HSE06-D3(BJ)": 1.6, "rev-vdW-DF2": 1.39, "RPBE": 1.2, "ωB97M-V": 1.61}, {"member": "(110), at two bonded surface atoms (In–Cl and P–H)", "r²SCAN+rVV10": 1.53, "HSE06-D3(BJ)": 1.56, "rev-vdW-DF2": 1.36, "RPBE": 0.99, "ωB97M-V": 1.56}, {"member": "(111)A-2×2, at two bonded surface atoms (In–Cl and P–H)", "r²SCAN+rVV10": 1.46, "HSE06-D3(BJ)": 1.48, "rev-vdW-DF2": 1.23, "RPBE": 1.03, "ωB97M-V": 1.47}], "agreement": {"margin": 0.03, "all methods but RPBE": {"on_each_member's_sign": {"agree": 3, "disagree": 0}, "on_each_pair's_order": {"agree": 2, "disagree": 0, "too_close_to_tell": 1}}, "all methods": {"on_each_member's_sign": {"agree": 3, "disagree": 0}, "on_each_pair's_order": {"agree": 1, "disagree": 1, "too_close_to_tell": 1}}, "HSE06-D3(BJ) against r²SCAN+rVV10": {"on_each_member's_sign": {"agree": 3, "disagree": 0}, "on_each_pair's_order": {"agree": 3, "disagree": 0}, "mean_difference": 0.02, "mean_absolute_difference_as_percent_of_the_mean_size": 1.3, "mean_absolute_difference_in_changes_between_members_as_percent_of_their_mean_size": 15.4}, "rev-vdW-DF2 against r²SCAN+rVV10": {"on_each_member's_sign": {"agree": 3, "disagree": 0}, "on_each_pair's_order": {"agree": 2, "disagree": 0, "too_close_to_tell": 1}, "mean_difference": -0.2, "mean_absolute_difference_as_percent_of_the_mean_size": 13.1, "mean_absolute_difference_in_changes_between_members_as_percent_of_their_mean_size": 46.2}, "ωB97M-V against r²SCAN+rVV10": {"on_each_member's_sign": {"agree": 3, "disagree": 0}, "on_each_pair's_order": {"agree": 3, "disagree": 0}, "mean_difference": 0.02, "mean_absolute_difference_as_percent_of_the_mean_size": 1.3, "mean_absolute_difference_in_changes_between_members_as_percent_of_their_mean_size": 15.4}, "RPBE against r²SCAN+rVV10": {"on_each_member's_sign": {"agree": 3, "disagree": 0}, "on_each_pair's_order": {"agree": 2, "disagree": 1}, "mean_difference": -0.453, "mean_absolute_difference_as_percent_of_the_mean_size": 29.7, "mean_absolute_difference_in_changes_between_members_as_percent_of_their_mean_size": 115.4}}}]}